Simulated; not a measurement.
{"formula": "BaSr4H10", "space_group": "R-3m", "property": "electric field gradients and quadrupole couplings", "method": {"name": "r²SCAN", "program": "dft", "known_error": "In our tests on 74 crystals, 83 quadrupole couplings of various elements lay typically 10% from the measured ones, and within 25% four times in five, though small ones can be far off."}, "notes": ["The gradients are for atoms at rest. Vzz is the tensor's principal value of largest size. A coupling is the size of eQVzz/h, for the isotope's tabulated quadrupole moment Q (Stone, IAEA, INDC(NDS)-0833, 2021). A site's number counts its element's sites in the structure's order.", "Our tests had no ²H.", "The remaining notes are on the crystal's structure and ground state.", "The gap in r²SCAN is typically 20 to 30% too narrow, by our tests."], "structure": {"cell": {"a": 4.212, "c": 51.565}, "sites": [["Ba", "3a", 0, 0, 0], ["Sr", "6c", 0, 0, 0.1992], ["Sr", "6c", 0, 0, 0.4025], ["H", "6c", 0, 0, 0.0531], ["H", "6c", 0, 0, 0.1501], ["H", "6c", 0, 0, 0.2482], ["H", "6c", 0, 0, 0.3533], ["H", "6c", 0, 0, 0.4516]], "relaxed_in": "r²SCAN", "starting_structure": "a calculated one from the Alexandria database"}, "values": {"sites": {"Ba": {"Vzz_1e21_V_per_m2": -1.77, "asymmetry": 0.0, "Vzz_axis": "along c (towards a neighbouring H)", "isotope": "137Ba", "quadrupole_coupling_size_MHz": 10.1, "highest_NQR_line_MHz": 5.04}, "Sr1": {"Vzz_1e21_V_per_m2": -0.57, "asymmetry": 0.0, "isotope": "87Sr", "quadrupole_coupling_size_MHz": 4.18, "highest_NQR_line_MHz": 0.697}, "Sr2": {"Vzz_1e21_V_per_m2": -0.158, "asymmetry": 0.0, "isotope": "87Sr", "quadrupole_coupling_size_MHz": 1.17, "highest_NQR_line_MHz": 0.194}, "H1": {"Vzz_1e21_V_per_m2": -0.029, "asymmetry": 0.0, "isotope": "2H", "quadrupole_coupling_size_MHz": 0.002, "highest_NQR_line_MHz": 0.0015}, "H2": {"Vzz_1e21_V_per_m2": 0.008, "asymmetry": 0.0, "isotope": "2H", "quadrupole_coupling_size_MHz": 0.0006, "highest_NQR_line_MHz": 0.0004}, "H3": {"Vzz_1e21_V_per_m2": 0.01, "asymmetry": 0.0, "isotope": "2H", "quadrupole_coupling_size_MHz": 0.0007, "highest_NQR_line_MHz": 0.0005}, "H4": {"Vzz_1e21_V_per_m2": 0.024, "asymmetry": 0.0, "isotope": "2H", "quadrupole_coupling_size_MHz": 0.0017, "highest_NQR_line_MHz": 0.0012}, "H5": {"Vzz_1e21_V_per_m2": 0.009, "asymmetry": 0.0, "isotope": "2H", "quadrupole_coupling_size_MHz": 0.0006, "highest_NQR_line_MHz": 0.0005}}}, "ground_state": {"method": "r²SCAN", "program": "dft", "energy_above_hull_meV_per_atom": 39, "magnetic_order": "none"}, "run_times": {"this_property": ["r²SCAN single point with electric field gradients (15 atoms, 196 k-points): 12 s on 4 vCPUs (Intel Xeon)."]}}